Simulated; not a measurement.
{"formula": "Au5In", "space_group": "R32", "property": "relaxed structure and formation energy", "method": {"name": "r²SCAN", "program": "dft", "known_error": "On alloys and other crystals with few anions or none in our tests, it missed measured formation enthalpies by 0.05 eV per atom and volumes by 1.5% on average. Its competing phases and elements may have used one too. Put on one zero, their energies agreed within 0.13 meV per atom in nine of ten, but about one magnetic run in fifty ended in another state."}, "notes": ["A learned potential took the relaxation's first steps, and DFT finished it. No distortion of lower symmetry was looked for, except any that an order of spins or orbitals brings, so the crystal may be unstable against one.", "The values with spin–orbit coupling rest on a further run, with no atom moved. All the others leave it out.", "The hull is built from a list of measured and predicted phases of these elements, in the same method. Most of those were relaxed by a learned potential and then loosely by DFT, which in a few left the potential's cell as it was.", "In our tests the cohesive energies of 22 transition metals missed by 0.4 eV per atom on average, and a compound carries its elements' errors in proportion.", "The states at the Fermi level are averaged over about 0.1 eV.", "A label such as Au1 counts that element's sites, in the structure's order.", "The formation energy is relative to fcc Au and tetragonal In.", "Our list of phases has no other structure of this formula, so none was compared."], "values": {"formation_energy_eV_per_atom": -0.095, "energy_above_hull_meV_per_atom": 0, "cohesive_energy_eV_per_atom": 3.35, "band_gap_eV": 0.0, "states_at_fermi_level_per_eV_per_atom": 0.29, "unenhanced_sommerfeld_coefficient_mJ_per_K2_per_mol_of_atoms": 0.67, "density_g_per_cm3": 16.85, "volume_Å3_per_atom": 18.06, "magnetic_order": "none", "formation_energy_with_spin_orbit_eV_per_atom": -0.094, "band_gap_with_spin_orbit_eV": 0.0, "states_at_fermi_level_with_spin_orbit_per_eV_per_atom": 0.3, "dimensions_of_bonding": 3, "is_polar": false, "nearest_neighbours_Å": {"Au–Au": 2.91, "Au–In": 2.93}, "neighbours": {"Au1": "3 In at 2.93 Å and 9 Au (3 at 2.93, 3 at 2.95 and 3 at 2.98 Å) [anticuboctahedron]", "Au2": "10 Au at 2.91 to 2.98 Å and 2 In at 2.97 Å [anticuboctahedron]", "In": "12 Au (6 at 2.93 and 6 at 2.97 Å) [anticuboctahedron]"}, "lowest_mixture_of_other_formulas": [{"formula": "Au10In3", "space_group": "P6_3/m", "share_of_atoms": 0.722, "formation_energy_eV_per_atom": -0.131, "structure_is_from": "the Materials Project"}, {"formula": "Au", "share_of_atoms": 0.278}], "energy_above_that_mixture_meV_per_atom": 0}, "structure": {"cell": {"a": 5.071, "c": 14.601}, "sites": [["Au", "6c", 0, 0, 0.1682], ["Au", "9d", 0.6686, 0, 0], ["In", "3b", 0, 0, 0.5]], "relaxed_in": "r²SCAN", "before_relaxation": {"source": "a calculated one, made by putting other elements into a structure from the Materials Project or the Crystallography Open Database and relaxing it with the learned potential PET-OMat", "space_group": "R32", "cell": {"a": 5.155, "c": 14.518}, "sites": [["Au", "6c", 0, 0, 0.1685], ["Au", "9d", 0.6697, 0, 0], ["In", "3b", 0, 0, 0.5]]}}, "notes_on_the_results": {"notes": ["The relaxed crystal is itself among the listed phases, one from Alexandria.", "No lower state came from starting with parallel spins."]}, "run_times": {"relaxation_and_ground_state": ["The learned potential PET-MAD, first guess at the structure, which DFT may not use (6 atoms): 15 s on 4 vCPUs (AMD EPYC).", "r²SCAN single point, 5 runs (6 atoms): from 10 s (7×7×7 k-mesh, light settings) to 18 s (800 k-points) on 4 vCPUs (AMD EPYC), summing to 65 s.", "r²SCAN relaxation (6 atoms, 432 k-points, 5 steps): 15 s on 4 vCPUs (AMD EPYC).", "r²SCAN relaxation (6 atoms, 800 k-points, 4 steps): 8 s on 16 vCPUs (AMD EPYC).", "r²SCAN single point with band energies (6 atoms, 432 k-points, bands at 247 k-points): 29 s on 4 vCPUs (AMD EPYC).", "r²SCAN single point with density of states (6 atoms, 196 k-points, 1,568-point k-mesh for the density of states): 10 s on 4 vCPUs (AMD EPYC).", "r²SCAN+SOC single point with density of states (6 atoms, 196 k-points, 1,568-point k-mesh for the density of states): 19 s on 16 vCPUs (AMD EPYC).", "Together these used 16 vCPU-minutes."]}}